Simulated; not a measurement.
{"formula": "BaCu2SiSe3S", "space_group": "P1", "property": "dielectric response", "method": {"name": "r²SCAN perturbation theory for the field, and r²SCAN+rVV10 finite displacements for the vibrations, at 0 K", "program": "dft", "known_error": "In our tests against measurements, in r²SCAN, electronic permittivities over 5, in transition metals' compounds, were typically 16% too high (12 crystals), and static ones under 20 in those compounds were 13% off (10, mostly measured at room temperature)."}, "notes": ["In our tests on crystals that have gaps under 1.5 eV and no Pb or Bi, the electronic permittivity was up to 40% off.", "Our six compounds of Cu had electronic permittivities 15 to 38% too high.", "The indices and the reflectance, at normal incidence, hold well below the gap and above the vibrations, and the polarisability is by Clausius and Mossotti's relation. A single permittivity is a mean over directions, and the single index and the reflectance follow from the mean electronic permittivity. The principal indices are listed lowest first, and the birefringence is their spread.", "Tensors have x along a and y in the plane of a and b, and a Born tensor is that of the atom at its site's listed position, with a row for each direction of the field. An element's sites are numbered in the structure's order.", "The listed frequencies are harmonic, at Γ and transverse, with each degenerate set given once. Stability away from Γ wasn't calculated.", "The static permittivity is for a cell that keeps its shape, so it leaves out any part from a piezoelectric strain.", "The remaining notes are on the crystal's structure and ground state.", "r²SCAN+rVV10 puts Cu's and Ag's filled d levels too high, so such a compound's gap is typically 0.6 to 1.1 eV too narrow, and can close."], "caution": "Some of these results are doubtful; see the notes after them.", "values": {"static_permittivity": 13.5, "electronic_permittivity": 6.39, "ionic_permittivity": 7.1, "refractive_index": 2.53, "principal_refractive_indices": [2.262, 2.628, 2.675], "birefringence": 0.412, "reflectance_below_the_gap": 0.188, "electronic_polarisability_Å3_per_formula_unit": 29.4, "static_permittivity_tensor": [[11.9, -1.9, 3.3], [-1.9, 13.3, -4.0], [3.3, -4.0, 15.2]], "electronic_permittivity_tensor": [[7.04, -0.12, 0], [-0.12, 7.02, 0.06], [0, 0.06, 5.12]], "born_charges_e": [{"site": "Ba", "mean": 2.76, "tensor": [[2.18, -0.06, -0.01], [-0.04, 2.81, -0.01], [0, -0.13, 3.3]]}, {"site": "Cu1", "mean": 0.78, "tensor": [[0.79, 0.05, 0.21], [-0.03, 1.09, -0.05], [0.1, 0.02, 0.46]]}, {"site": "Cu2", "mean": 0.66, "tensor": [[0.73, -0.11, -0.03], [-0.06, 1.0, 0.24], [-0.04, 0.17, 0.24]]}, {"site": "Si", "mean": 2.72, "tensor": [[3.25, -0.16, -0.07], [-0.12, 2.97, -0.41], [0.03, -0.1, 1.93]]}, {"site": "Se1", "mean": -1.76, "tensor": [[-1.81, 0.47, 0.51], [0.41, -1.85, 0.18], [0.1, 0.04, -1.63]]}, {"site": "Se2", "mean": -1.63, "tensor": [[-1.62, 0.48, 0.31], [0.35, -2.09, -0.03], [0.33, -0.01, -1.18]]}, {"site": "Se3", "mean": -1.62, "tensor": [[-1.56, -0.37, -0.24], [-0.2, -2.09, -0.09], [-0.33, -0.02, -1.21]]}, {"site": "S", "mean": -1.91, "tensor": [[-1.96, -0.31, -0.67], [-0.31, -1.85, 0.17], [-0.19, 0.04, -1.92]]}], "infrared_active_frequencies_cm-1": [20, 35, 61, 67, 71, 95, 111, 121, 121, 129, 150, 167, 182, 196, 206, 242, 263, 289, 393, 404, 501], "permittivity_that_each_adds": [3.54, 0.39, 0.11, 0.18, 0.09, 0.37, 0.18, 0.64, 0.38, 0.14, 0.1, 0.01, 0.02, 0.13, 0.07, 0.07, 0.02, 0.08, 0.23, 0.21, 0.13], "other_optical_frequencies_cm-1": [], "highest_polar_longitudinal_frequency_cm-1": 518}, "structure": {"cell": {"a": 6.351, "b": 6.191, "c": 6.464, "alpha": 78.85, "beta": 61.42, "gamma": 59.36}, "sites": [["Ba", "1a", 0, 0, 0], ["Cu", "1a", 0.4793, 0.2939, 0.5899], ["Cu", "1a", 0.3563, 0.7607, 0.3966], ["Si", "1a", -0.0136, 0.5081, 0.516], ["Se", "1a", 0.3698, 0.4806, 0.1876], ["Se", "1a", 0.5993, 0.852, 0.513], ["Se", "1a", 0.9336, 0.1719, 0.5038], ["S", "1a", 0.0267, 0.5196, 0.8213]], "relaxed_in": "r²SCAN+rVV10", "starting_structure": "a calculated one from the Open Quantum Materials Database"}, "ground_state": {"method": "r²SCAN+rVV10", "program": "dft", "energy_above_hull_meV_per_atom": 51, "magnetic_order": "none"}, "notes_on_the_results": {"notes": ["The least direct gap is only 1.37 eV in r²SCAN+rVV10, whose gaps are usually too narrow, so the electronic permittivity and the figures that grow with it may be too large. In our tests r²SCAN's ε∞ was 7% above measurement in GaAs, but 29% in Cu₂O, whose band edge has d states.", "Of the 7.10 that the ions add to the mean permittivity, 3.54 comes from the vibration at 20 cm⁻¹ (kinetic energy 68% Cu and 19% Se) and 0.64 from that at 121 cm⁻¹ (48% Se, 29% Ba and 13% Cu). The polar vibrations' mean frequency, weighted by what each adds and taken over inverse squares, is 27 cm⁻¹.", "The lowest optical vibration's kinetic energy is 68% Cu and 19% Se, and the highest one's 59% Si and 40% S.", "The lowest vibration at Γ, at 20 cm⁻¹, is too near zero to tell whether the crystal would distort.", "The remaining notes are on the crystal's structure and ground state.", "The crystal's relaxation moved far from the starting structure."]}, "run_times": {"this_property": ["r²SCAN+rVV10 finite-difference Γ-point phonons with their ground state (8 atoms, 5×5×5 k-mesh): 4.4 min on 16 vCPUs (Intel Xeon).", "r²SCAN DFPT permittivity and Born charges with their ground state (8 atoms, 5×5×5 k-mesh, further k-points of its own for the field's response): 53 s on 16 vCPUs (AMD EPYC).", "Together these used 84 vCPU-minutes."]}}